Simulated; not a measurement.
{"formula": "MnPd5Zn2", "space_group": "I4/mmm", "property": "electric field gradients and quadrupole couplings", "method": {"name": "r²SCAN", "program": "our DFT code", "known_error": "In our tests on 74 crystals, none a known magnet or with a U, 83 quadrupole couplings lay typically 10% from the measured ones, but small ones can be far off, and in four salts with nearly degenerate d orbitals Fe's Mössbauer splittings were mostly 1.6 to 3 times too large."}, "notes": ["The gradients are for atoms at rest. Vzz is the tensor's principal value of largest size. A coupling is the size of eQVzz/h, for the isotope's tabulated quadrupole moment Q (Stone, IAEA, INDC(NDS)-0833, 2021). A site's number counts its element's sites in the structure's order.", "The gradients are those of the magnetic state, whose order, uneven filling of the orbitals or slight distortion can give a site a gradient or an asymmetry that the structure's symmetry forbids. Where it makes a site's atoms differ, the largest is given. An NQR line leaves out the hyperfine field of that order, which would split it.", "The remaining notes are on the crystal's structure and ground state.", "r²SCAN can give a metal moments that are too large, or that the real one lacks, and can choose the wrong order."], "caution": "Some of these results are doubtful; see the notes after them.", "structure": {"cell": {"a": 4.07, "c": 13.934}, "sites": [["Mn", "2a", 0, 0, 0], ["Pd", "2b", 0, 0, 0.5], ["Pd", "8g", 0, 0.5, 0.1344], ["Zn", "4e", 0, 0, 0.2502]], "relaxed_in": "r²SCAN", "starting_structure": "a calculated one from the Alexandria database"}, "values": {"sites": {"Mn": {"Vzz_1e21_V_per_m2": -0.03}, "Pd1": {"Vzz_1e21_V_per_m2": -4.25, "asymmetry": 0.0, "isotope": "105Pd", "quadrupole_coupling_size_MHz": 67.8, "highest_NQR_line_MHz": 20.3}, "Pd2": {"Vzz_1e21_V_per_m2": -3.85, "asymmetry": 0.87, "isotope": "105Pd", "quadrupole_coupling_size_MHz": 61.4, "highest_NQR_line_MHz": 16.6}, "Zn": {"Vzz_1e21_V_per_m2": -0.98, "asymmetry": 0.0, "isotope": "67Zn", "quadrupole_coupling_size_MHz": 2.89, "highest_NQR_line_MHz": 0.867}}}, "ground_state": {"method": "r²SCAN", "program": "our DFT code", "energy_above_hull_meV_per_atom": 1, "magnetic_order": "antiferromagnetic"}, "notes_on_the_results": {"notes": ["At Mn, a coarser mesh of k-points changes the gradient by 53%.", "By Löwdin's projections, Mn's d orbitals hold 5.39 electrons, and dxy + dx²−y² − (dxz + dyz)/2 − dz² is −0.01, with z along the axis of Vzz. These counts move charge from anions to cations, so they compare only between sites with like neighbours, and to about 0.03 electron. A positive imbalance makes Vzz more positive, but uneven p orbitals, which aren't counted, often outweigh it.", "The gradient at Pd1 and Pd2 is what is left of large parts that cancel. In our repeats of gradients over 0.3 × 10²¹ V/m² that passed our other checks, our DFT code's and VASP's sizes differed by over a quarter at 3 of 36 sites of Pd and 12 of 55 of Pt.", "At Pd1, Pd2 and Zn, a coarser mesh of k-points may change the gradient by up to a quarter, or by 0.04 × 10²¹ V/m² where it is small.", "At Mn the asymmetry comes out as 0.00, with Vzz along c, and 55Mn's coupling and highest NQR line as 0.257 and 0.077 MHz. Only Vzz is given as a value, and it shows only that the gradient is near zero, since in a metal so small a one may be mostly the k-mesh's noise.", "Where the asymmetry is near 1, Vzz's sign and axis say little."]}, "run_times": {"this_property": ["Our DFT code, r²SCAN single point with electric field gradients, 2 runs (16 atoms, spin-polarised): 31 s (392 k-points) and 32 s (768 k-points) on 16 vCPUs (AMD EPYC).", "Our DFT code, r²SCAN single point (16 atoms, 392 k-points, spin-polarised): 37 s on 16 vCPUs (AMD EPYC).", "Together these used 27 vCPU-minutes."]}}